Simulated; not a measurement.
{"formula": "RbPaSe2S", "space_group": "P4/mmm", "property": "spin–orbit splittings at the band edges", "method": {"name": "r²SCAN with spin–orbit coupling", "program": "dft", "known_error": "In our tests on 11 semiconductors with no atom heavier than tellurium, r²SCAN's split-off energies were typically 5% under the measured ones (in Carrier and Wei, arXiv:cond-mat/0403409), while its gaps are usually too narrow, and its spin splittings have had only one test against measurement (Sakano et al., arXiv:1205.3005)."}, "notes": ["The bands, and so the gap, were made self-consistent with spin–orbit coupling, with no atom moved.", "The crystal has an inversion, which with time reversal keeps every level twofold, so no band's spins are split.", "The remaining notes are on the crystal's structure and ground state.", "Few compounds of Pa have been made, so a missing competing phase is likelier than usual.", "With spin–orbit coupling a gap in r²SCAN+rVV10 is usually too narrow, so it needn't be nearer the real one than the gap without."], "caution": "The crystal's structure or ground state is in some doubt; see the notes after the results.", "values": {"r²SCAN_gap_without_the_coupling_eV": 1.09, "r²SCAN_gap_with_the_coupling_eV": 0.79, "valence_top_at": "A", "conduction_bottom_at": "A", "valence_spin_splitting_meV": 0, "valence_spin_splitting_coefficient_α_eV_Å": 0, "conduction_spin_splitting_meV": 0, "conduction_spin_splitting_coefficient_α_eV_Å": 0}, "structure": {"cell": {"a": 5.486, "c": 5.21}, "sites": [["Rb", "1a", 0, 0, 0], ["Pa", "1d", 0.5, 0.5, 0.5], ["Se", "2e", 0, 0.5, 0.5], ["S", "1c", 0.5, 0.5, 0]], "relaxed_in": "r²SCAN+rVV10", "starting_structure": "a calculated one from the Alexandria database"}, "ground_state": {"method": "r²SCAN+rVV10", "program": "dft", "energy_above_hull_meV_per_atom": 8, "magnetic_order": "none"}, "notes_on_the_results": {"notes": ["Without the coupling, the valence edge at A has three levels within 165 meV. With it, the second pair of levels there lies 196 meV lower than the first, and the third 270 meV lower. The closest fit to one threefold level has a split-off energy of 122 meV. That doesn't count as a value, since the fit misses one of the levels by 30 meV.", "Without the coupling, the conduction edge isn't a threefold level that lies clear of the other bands, so it gets no split-off energy.", "The remaining notes are on the crystal's structure and ground state.", "At its size, the gap in r²SCAN+rVV10 is typically 20 to 40% too narrow, by our tests, and can be under half the real one."]}, "run_times": {"this_property": ["r²SCAN single point, 2 runs (5 atoms): 6 s (54 k-points) and 11 s (250 k-points) on 4 vCPUs (AMD EPYC).", "r²SCAN single point with band energies, 2 runs (5 atoms, 54 k-points): 9 s (bands at 15 k-points) and 12 s (bands at 58 k-points) on 4 vCPUs (AMD EPYC).", "r²SCAN+SOC single point with band energies (5 atoms, 54 k-points, with a search for the band edges over many further k-points): 6 s on 16 vCPUs (AMD EPYC).", "Together these used 4.1 vCPU-minutes."]}}